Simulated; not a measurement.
{"formula": "Lu5GaS9", "space_group": "P-1", "property": "point defect", "of": {"defect": "interstitial Lu"}, "method": {"name": "r²SCAN supercell at one k-point, searched from several starting structures in PBEsol, corrected for its size, and set against HSE06's band edges", "program": "VASP 6.6.1, with our DFT code for the band edges and the permittivity, and pydefect 0.10.1 for the correction"}, "notes": ["Charges from +3 to −1 were calculated, in a supercell of 60 atoms whose images lie 11.4 Å apart. There, at one mean-value k-point, away from Γ, VASP relaxed 13 defect structures with PBEsol, and then, with r²SCAN, the best at each charge that the defect held. A relaxation stops, often at its first step in the second functional, once it is predicted to gain under 4 meV more in the first or 8 meV in the second, and that gain is counted. One that runs out of steps may have up to 50 meV left. The size correction (after Kumagai and Oba) uses a static permittivity of 12.2 to 13.5 by axis.", "The remaining notes are on the crystal's structure and ground state.", "The gap in r²SCAN is typically 20 to 30% too narrow, by our tests."], "caution": "Some of these results are doubtful; see the notes after them.", "structure": {"cell": {"a": 7.745, "b": 10.045, "c": 10.147, "alpha": 106.29, "beta": 100.27, "gamma": 101.86}, "sites": [["Lu", "2i", 0.0358, 0.1891, 0.4565], ["Lu", "2i", 0.1375, 0.8537, 0.2227], ["Lu", "2i", 0.2486, 0.4896, 0.0101], ["Lu", "2i", 0.3097, 0.8218, 0.8782], ["Lu", "2i", 0.361, 0.1575, 0.7668], ["Ga", "2i", 0.3772, 0.5978, 0.4747], ["S", "2i", 0.0484, 0.6678, 0.9572], ["S", "2i", 0.0869, 0.9819, 0.8147], ["S", "2i", 0.1396, 0.3217, 0.7359], ["S", "2i", 0.1884, 0.6634, 0.6097], ["S", "2i", 0.2324, 0.0038, 0.4942], ["S", "2i", 0.3258, 0.3508, 0.3996], ["S", "2i", 0.3493, 0.6766, 0.2794], ["S", "2i", 0.418, 0.9923, 0.1545], ["S", "2i", 0.4801, 0.3338, 0.0393]], "relaxed_in": "r²SCAN", "starting_structure": "a measured one from the Crystallography Open Database"}, "values": {"host_band_gap_eV": 2.76, "stable_charges": [3, 2, 1], "further_charges_may_be_stable": true, "transition_levels": [{"charges": "+3/+2", "above_valence_band_eV": 2.19, "below_conduction_band_eV": 0.57}, {"charges": "+2/+1", "above_valence_band_eV": 2.38, "below_conduction_band_eV": 0.37}], "formation_energy_with_fermi_level_at_valence_band_top_eV": {"+3": -3.55, "+2": -1.36, "+1": 1.03}, "formation_energy_with_fermi_level_in_mid_gap_eV": 0.59, "growth_for_these_energies": {"favours_the_defect": "most", "chemical_potentials_from_elements_at_0_K_eV": {"Lu": -4.36}, "in_equilibrium_with": ["solid Lu₂S₃ (structure by analogy)", "solid GaS from the Materials Project"]}, "opposite_growth": {"chemical_potentials_from_elements_at_0_K_eV": {"Lu": -5.81}, "in_equilibrium_with": ["elemental S", "solid Ga₂S₃ from the Materials Project"], "adds_to_formation_energy_eV": 1.46}, "unpaired_electrons": {"+3": 0, "+2": 1, "+1": 0}}, "ground_state": {"method": "r²SCAN", "program": "our DFT code", "energy_above_hull_meV_per_atom": 0, "magnetic_order": "none"}, "notes_on_the_results": {"notes": ["Aligned by the mean electrostatic potential, HSE06's valence-band top lies 0.39 eV below r²SCAN's, and its conduction-band bottom 0.20 eV above r²SCAN's, whose gap is 2.17 eV with the supercell's settings. Unless it is said below, a deep level stays put while those edges move, so its depth changes by that edge's shift.", "At a charge of +2 and +1 the electron has a wide orbital made of the band's own states, so that electron's energy is counted from the conduction-band bottom, and moves with it from r²SCAN to HSE06.", "At a charge of +3, it has 6 S at 2.67 to 2.78 Å. At a charge of +2, with one unpaired electron and 38% of the atoms' spin on three Lu, it has 6 S at 2.69 to 2.78 Å. At a charge of +1, it has 6 S at 2.69 to 2.79 Å. At a charge of −1, it has 6 S at 2.57 to 2.88 Å, and 2 Ga atoms have moved 1.7 to 2.0 Å off their sites.", "From its element at 0 K, whatever else that would form, it costs 4.36 eV less.", "The following capture's numbers are only for information, and aren't settled, since a carrier has a wide orbital, which so small a cell confines. At a charge of +2 the defect can capture a hole from the valence-band top, which frees 2.19 eV. The atoms then move, by 1.9 amu^½ Å in mass-weighted distance, and give 0.27 eV to phonons, so the emission peaks at 1.92 eV. Of that relaxation, 0.18 eV is the correction for the cell's size, mostly for the ions' polarisation beyond it. The motion and its forces are only those within the cell. By the forces that set off that motion, the phonons' mean energy is 28 meV, and so the Huang–Rhys factor is 9.5. That makes the band 0.20 eV wide at half its height in the cold, and 0.29 eV at 300 K. The two states' parabolas cross 3.5 eV up, which is the classical barrier to capture without light. Any error in HSE06's gap passes into these energies.", "At a charge of −1, but for the move of the conduction-band bottom to HSE06's, electrons are bound hardly more deeply than in the perfect crystal, if at all, and may lie on the host. So that charge isn't counted. Whether a charge more negative than +1 is stable isn't known, since that turns on an energy that this method can't give.", "These numbers aren't settled, and are only for information. With the Fermi level at the valence-band top, the formation energy came out at 6.18 eV at a charge of −1. Counted from the valence-band top, the runs put the level (+1/−1) at 2.58 eV.", "With the Fermi level less than 1.18 eV above the valence-band top its energy is below zero, so it would form until it had pushed the Fermi level back.", "The charge +2 is stable by only 0.10 eV, which is within this method's error, so it may not be stable at all. Each charge's spin was chosen at a k-point that splits degenerate levels, and in PBEsol unless another came close there, so a higher one may be the true one. Only its likeliest places were calculated, so a lower one may have been missed. Only the nearest neighbours are listed, so longer bonds may be left out. HSE06 often makes so wide a gap too narrow, by a few tenths of an eV or, in the widest, by over 2 eV, so levels may lie further from one edge or both than is given, and one just inside the true gap may be missed. The edges' error also passes into the formation energies of charged states, and of those with a shallow or localised carrier."], "on_the_method": {"known_error": "This sort of defect wasn't checked systematically, but donors' levels deeper than 0.1 eV were 0.4 eV from measured ones on average, and anion vacancies' 0.6 eV; formation energies were 0.5 eV off for Schottky and Frenkel pairs, nearly all in halides, and a like calculation of neutral oxygen vacancies was 0.8 eV off."}}, "run_times": {"this_property": ["Our DFT code, r²SCAN single point (30 atoms, 12 k-points): 46 s on 4 vCPUs (Intel Xeon).", "Our DFT code, HSE06 single point (30 atoms, 12 k-points): 3.4 min on 32 vCPUs (Intel Xeon).", "Our DFT code, r²SCAN single point with band energies (30 atoms, 36 k-points, bands at 4 k-points): 12 s on 16 vCPUs (AMD EPYC).", "Our DFT code, r²SCAN DFPT Γ-point phonons, permittivity and Born charges with their ground state (30 atoms, 36 k-points, further k-points of its own for the field's response): 5.4 min on 16 vCPUs (AMD EPYC).", "pydefect, finite-size charge corrections, 19 runs: 2 to 3 s each on 4 vCPUs, summing to 41 s.", "Its runs, timed or not, include those on the perfect crystal, and any on an element, but not those behind its hull of competing phases."]}}